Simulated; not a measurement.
{"formula": "EuMnO3", "space_group": "Pnma", "property": "Bader charges", "method": {"name": "r²SCAN+U (U = 1.7 eV on Mn), with Bader's analysis of the density", "program": "our DFT code", "known_error": "In our tests on over 100 crystals, our DFT code's and VASP's mean charges of an element differed by 0.01 e in the median, and by about 0.3 e at most, in perchlorates, where our DFT code's match a calculation with all the electrons."}, "notes": ["A Bader charge is not an oxidation state: in a salt it's usually smaller, and in an alloy it also counts how the atoms share the space.", "Our own script averages the atoms' charges, and gives any maximum of the density on a bond between two like atoms of a non-metal or metalloid to those atoms.", "Electrons between the atoms, as in an electride, count as an atom's unless the density has a maximum there.", "The remaining notes are on the crystal's structure and ground state.", "r²SCAN can make the volume of a compound of divalent Eu 5% too small. It also binds trivalent Eu too weakly, by about 0.6 eV for each Eu atom beyond its usual error, in our test against measurement.", "r²SCAN+U can choose the wrong magnetic order, or give one to a crystal that really has none."], "caution": "The crystal's structure or ground state is in some doubt; see the notes after the results.", "structure": {"cell": {"a": 5.463, "b": 7.689, "c": 5.417}, "sites": [["Eu", "4c", 0.037, 0.25, 0.4944], ["Mn", "4a", 0, 0, 0], ["O", "4c", 0.4858, 0.25, 0.5696], ["O", "8d", 0.2091, 0.5359, 0.71]], "relaxed_in": "r²SCAN+U (U = 1.7 eV on Mn)", "starting_structure": "a measured one from the Crystallography Open Database"}, "values": {"mean_charges_e": {"Eu": 1.96, "Mn": 1.86, "O": -1.28}, "mean_basin_volumes_Å3": {"Eu": 15.0, "Mn": 7.1, "O": 11.6}}, "ground_state": {"method": "r²SCAN+U", "program": "our DFT code", "energy_above_hull_meV_per_atom": 0, "magnetic_order": "ferromagnetic"}, "notes_on_the_results": {"notes": ["The remaining notes are on the crystal's structure and ground state.", "Its cell's a ends 7% shorter than in the measured structure from which it began, which is beyond the usual error.", "Its Eu has a moment of about 6 μB, which marks it as trivalent, or nearly so. The real trivalent ion has no moment in its ground state, since its orbital moment, which is left out here, cancels its spin. r²SCAN+U also puts its one empty majority-spin 4f level at or just above the Fermi level, which closes any real gap or makes it far too narrow.", "r²SCAN puts europium's filled 4f states too high, which often closes a gap, and then makes its magnetic order unreliable. In that functional the crystal's electrons nearly fill whole bands, so the real one may well be a semiconductor."]}, "run_times": {"this_property": ["Our DFT code, r²SCAN+U single point with Bader charges (20 atoms, 392 k-points, spin-polarised): 1.8 min on 16 vCPUs (AMD EPYC)."]}}